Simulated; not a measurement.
{"formula": "SmCu2Ge2", "space_group": "I4/mmm", "property": "relaxed structure and formation energy", "method": {"name": "r²SCAN", "program": "our DFT code", "known_error": "On compounds of trivalent lanthanides with 4f in the core in our tests, it missed measured volumes by 1.5% and five formation enthalpies by 0.1 eV per atom on average. Its competing phases and elements may have used one too. Put on one zero, their energies agreed within 0.13 meV per atom in nine of ten, but about one magnetic run in fifty ended in another state."}, "notes": ["A learned potential took the relaxation's first steps, and DFT finished it. No distortion of lower symmetry was looked for, except any that an order of spins or orbitals brings, so the crystal may be unstable against one.", "The hull is built from a list of measured and predicted phases of these elements, in the same method. Most of those were relaxed by a learned potential and then loosely by DFT, which in a few left the potential's cell as it was.", "The states at the Fermi level are averaged over about 0.1 eV.", "The formation energy is relative to rhombohedral Sm, fcc Cu and diamond Ge.", "Sm is calculated as trivalent, with its 4f electrons held in the core, so their moment and levels are left out. Its PAW file is pslibrary's, regenerated with an added f projector that was set by agreement with VASP.", "Holding 4f in the core leaves false steps in formation energy from one lanthanide to the next. The energy above the hull mostly cancels these steps. A frozen 4f shell overstates the lanthanides' contraction. In our r²SCAN tests against measured cells, insulators' volumes were typically 2% too large with Pr or Nd and 1 to 2% too small with Dy to Tm, against 0.5% too large with Y, La or Lu."], "caution": "Some of these results are doubtful; see the notes after them.", "values": {"formation_energy_eV_per_atom": -0.585, "energy_above_hull_meV_per_atom": 0, "band_gap_eV": 0.0, "states_at_fermi_level_per_eV_per_atom": 0.24, "unenhanced_sommerfeld_coefficient_mJ_per_K2_per_mol_of_atoms": 0.56, "density_g_per_cm3": 8.22, "volume_Å3_per_atom": 17.08, "magnetic_order_without_4f_moments": "none", "dimensions_of_bonding": 3, "is_polar": false, "nearest_neighbours_Å": {"Cu–Ge": 2.43, "Sm–Ge": 3.15}, "neighbours": {"Sm": "8 Ge at 3.15 Å and 8 Cu at 3.27 Å", "Cu": "4 Ge at 2.43 Å, 4 Cu at 2.89 Å and 4 Sm at 3.27 Å", "Ge": "4 Cu at 2.43 Å, 1 Ge at 2.49 Å and 4 Sm at 3.15 Å"}, "lowest_mixture_of_other_formulas": [{"formula": "Sm3Cu4Ge4", "space_group": "Immm", "share_of_atoms": 0.733, "formation_energy_eV_per_atom": -0.684, "structure_is_from": "the Materials Project"}, {"formula": "Cu", "share_of_atoms": 0.133}, {"formula": "Ge", "share_of_atoms": 0.133}], "energy_above_that_mixture_meV_per_atom": -84}, "structure": {"cell": {"a": 4.091, "c": 10.205}, "sites": [["Sm", "2a", 0, 0, 0], ["Cu", "4d", 0, 0.5, 0.25], ["Ge", "4e", 0, 0, 0.3782]], "relaxed_in": "r²SCAN", "before_relaxation": {"source": "a calculated one from the Materials Project", "space_group": "I4/mmm", "cell": {"a": 4.096, "c": 10.172}, "sites": [["Sm", "2a", 0, 0, 0], ["Cu", "4d", 0, 0.5, 0.25], ["Ge", "4e", 0, 0, 0.3776]]}}, "notes_on_the_results": {"notes": ["Learned potentials relaxed some other structures of this formula and put them higher, and DFT didn't calculate them, so one may still be lower. The nearest is in space group P4/nmm, and is estimated to lie about 40 meV per atom higher.", "The relaxed crystal is itself among the listed phases, one from the Materials Project, and the Materials Project or the COD lists a sample in its space group.", "No lower state came from starting with parallel spins."]}, "run_times": {"relaxation_and_ground_state": ["The learned potential PET-OMat, first guess at the structure, which DFT may not use (5 atoms): 8 s on 4 vCPUs (Intel Xeon).", "Our DFT code, r²SCAN single point, 5 runs (5 atoms): from 6 s (400 k-points, light settings) to 11 s (1,125 k-points) on 4 vCPUs (AMD EPYC), summing to 43 s.", "Our DFT code, r²SCAN relaxation, 2 runs (5 atoms): 10 s (512 k-points, 5 steps) and 18 s (1,125 k-points, 4 steps) on 4 vCPUs (AMD EPYC).", "Our DFT code, r²SCAN single point with band energies (5 atoms, 512 k-points, bands at 284 k-points): 11 s on 4 vCPUs (AMD EPYC).", "Together these used 6.0 vCPU-minutes."]}}